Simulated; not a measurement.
{"formula": "Zr6CoCu", "space_group": "I4/mmm", "property": "electric field gradients and quadrupole couplings", "method": {"name": "r²SCAN", "program": "dft", "known_error": "In our tests on 74 crystals, none a known magnet or with a U, 83 quadrupole couplings lay typically 10% from the measured ones, but small ones can be far off, and in four salts with nearly degenerate d orbitals Fe's Mössbauer splittings were mostly 1.6 to 3 times too large."}, "notes": ["The gradients are for atoms at rest. Vzz is the tensor's principal value of largest size. A coupling is the size of eQVzz/h, for the isotope's tabulated quadrupole moment Q (Stone, IAEA, INDC(NDS)-0833, 2021). A site's number counts its element's sites in the structure's order.", "The gradients are those of the magnetic state, whose order, uneven filling of the orbitals or slight distortion can give a site a gradient or an asymmetry that the structure's symmetry forbids. Where it makes a site's atoms differ, the largest is given. An NQR line leaves out the hyperfine field of that order, which would split it.", "The remaining notes are on the crystal's structure and ground state.", "r²SCAN puts the magnetic metals Cr, Fe and Co too low in energy beside many of their compounds, so one that has been made can seem unstable, most of all where that element is among its competing phases.", "r²SCAN can give a metal moments that are too large, or that the real one lacks, and can choose the wrong order."], "caution": "Some of these results are doubtful; see the notes after them.", "structure": {"cell": {"a": 4.554, "c": 15.442}, "sites": [["Zr", "4e", 0, 0, 0.2497], ["Zr", "8g", 0, 0.5, 0.1071], ["Co", "2a", 0, 0, 0], ["Cu", "2b", 0, 0, 0.5]], "relaxed_in": "r²SCAN", "starting_structure": "a calculated one from the Alexandria database"}, "values": {"sites": {"Zr1": {"Vzz_1e21_V_per_m2": -0.68, "asymmetry": 0.0, "isotope": "91Zr", "quadrupole_coupling_size_MHz": 2.91, "highest_NQR_line_MHz": 0.873}, "Zr2": {"Vzz_1e21_V_per_m2": 0.68, "asymmetry": 0.02, "isotope": "91Zr", "quadrupole_coupling_size_MHz": 2.91, "highest_NQR_line_MHz": 0.873}, "Co": {"Vzz_1e21_V_per_m2": -2.88, "asymmetry": 0.0, "isotope": "59Co", "quadrupole_coupling_size_MHz": 29.3, "highest_NQR_line_MHz": 6.27}, "Cu": {"Vzz_1e21_V_per_m2": -1.77, "asymmetry": 0.0, "Vzz_axis": "along c", "isotope": "63Cu", "quadrupole_coupling_size_MHz": 9.4, "highest_NQR_line_MHz": 4.7}}}, "ground_state": {"method": "r²SCAN", "program": "dft", "energy_above_hull_meV_per_atom": 31, "magnetic_order": "ferromagnetic"}, "notes_on_the_results": {"notes": ["By Löwdin's projections, Cu's d orbitals hold 9.66 electrons, and dxy + dx²−y² − (dxz + dyz)/2 − dz² is −0.02, with z along the axis of Vzz. These counts move charge from anions to cations, so they compare only between sites with like neighbours, and to about 0.03 electron. A positive imbalance makes Vzz more positive, but uneven p orbitals, which aren't counted, often outweigh it.", "At Zr1, Zr2 and Co, a coarser mesh of k-points may change the gradient by up to a quarter, or by 0.04 × 10²¹ V/m² where it is small."]}, "run_times": {"this_property": ["r²SCAN single point with electric field gradients, 2 runs (8 atoms, spin-polarised): 24 s (1,200 k-points) and 50 s (2,700 k-points) on 16 vCPUs (AMD EPYC).", "r²SCAN single point (8 atoms, 576 k-points, spin-polarised): 37 s on 4 vCPUs (AMD EPYC).", "Together these used 22 vCPU-minutes."]}}